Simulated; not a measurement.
{"material": "Al₃Sc(111) on Sr-ended SrVO₃(001) (cubic perovskite structure)", "family": "metal films on ceramics with which they would react", "design": {"metal": "Al3Sc(111)", "substrate": "SrVO3(001):Sr"}, "interface": "Al₃Sc(111) on Sr-ended SrVO₃(001) (cubic perovskite structure)", "metal_structure": "L1₂", "model": "A clean film on a clean face, at 0 K. It is strained to a common cell with at least six of its atoms to a layer, and never to a smaller one or a multiple of that, even where the two lattices match, so it usually meets the face at many different sites. The work of adhesion is the work to part them, or twice the metal's surface energy if that is less. The contact angle follows from it by the Young–Dupré equation.", "method": "r²SCAN+rVV10 with PAW at 450 eV, in the DFT code. The learned potential PET-MAD searched for the face's reconstruction and the film's placing, and DFT relaxed the lowest that it found, with the ceramic's lower half held and the film's outer layers rigid. There is no dipole correction. Each material's crystal and surface energy, and an insulator's band edges, were calculated once beforehand, and aren't among this design's timed runs.", "check_against_measurements": {"summary": "This method failed its check. On 45 pairs that would react, changes in the work of adhesion were 1.3 J/m² from those of liquid drops, mostly read at second hand, where 0.45 was allowed and predicting none gives 0.94. Under half of the large changes had the right sign. The drops' works were divided by 0.78, for temperature. A real drop lies on the products of its reaction, while this film lies on the unreacted crystal. The angle was not scored, and the height and any barrier are unchecked.", "properties": {}}, "warnings": ["This face's ending names its highest atoms, or an ionic crystal's highest cation, which needn't make up its whole outer plane.", "The film is perfectly ordered, and none of its elements is let gather at a face. Its contact angle is only formal."], "caution": "Some of these results are doubtful; see the notes after them.", "work_of_adhesion_J_per_m2": 0.99, "work_to_part_J_per_m2": 0.99, "work_to_part_before_sides_relax_J_per_m2": 1.99, "work_to_part_by_PET_MAD_J_per_m2": 0.75, "given_back_as_sides_relax_J_per_m2": {"film": 0.64, "ceramic": 0.37}, "contact_angle_degrees": 110, "metal_surface_energy_J_per_m2": 1.5, "ceramic_surface_energy_mean_of_both_faces_J_per_m2": 1.51, "first_layer_above_highest_ceramic_atom_angstrom": 2.59, "first_layer_to_nearest_ceramic_atom": {"Al–Sr": {"least_angstrom": 3.23, "mean_angstrom": 3.43, "film_atoms": 15, "film_atoms_near_the_least": 13, "near_means_within_angstrom": 0.35}, "Al–O": {"least_angstrom": 1.83, "mean_angstrom": 3.14, "film_atoms": 15, "film_atoms_near_the_least": 4, "near_means_within_angstrom": 0.35}, "Al–V": {"least_angstrom": 4.0, "mean_angstrom": 5.03, "film_atoms": 15, "film_atoms_near_the_least": 4, "near_means_within_angstrom": 0.35}, "Sc–Sr": {"least_angstrom": 3.28, "mean_angstrom": 3.55, "film_atoms": 5, "film_atoms_near_the_least": 3, "near_means_within_angstrom": 0.35}, "Sc–O": {"least_angstrom": 1.98, "mean_angstrom": 3.05, "film_atoms": 5, "film_atoms_near_the_least": 2, "near_means_within_angstrom": 0.35}, "Sc–V": {"least_angstrom": 4.15, "mean_angstrom": 5.0, "film_atoms": 5, "film_atoms_near_the_least": 2, "near_means_within_angstrom": 0.35}}, "in_the_top_angstrom_of_a_cell_of_the_bare_face": "1 O and 1 Sr", "area_angstrom2": 131.2, "film_principal_strains": [-0.0274, -0.0641], "angle_as_laid_between_film_shortest_in_plane_bond_and_face_shortest_repeat_degrees": 15.9, "k_mesh": [5, 1, 1], "crystals": ["SrVO₃ is indexed in Pm-3m, with a = 3.818 Å, as DFT relaxed it. It started from the Crystallography Open Database's entry 1512117, which PET-MAD relaxed first.", "Al₃Sc is indexed in Pm-3m, with a = 4.079 Å, as DFT relaxed it. It started from the Materials Project's entry mp-2121, which PET-MAD relaxed first."], "structure_relaxed_by_PET_MAD": {"cell_angstrom": [[3.818, 3.818, 0.0], [-15.271, 19.089, 0.0], [0.0, 0.0, 30.914]], "elements": ["Sr", "Sr", "Sr", "Sr", "Sr", "Sr", "Sr", "Sr", "Sr", "O", "O", "O", "O", "O", "O", "O", "O", "O", "V", "V", "V", "V", "V", "V", "V", "V", "V", "O", "O", "O", "O", "O", "O", "O", "O", "O", "O", "O", "O", "O", "O", "O", "O", "O", "O", "Sr", "Sr", "Sr", "Sr", "Sr", "Sr", "Sr", "Sr", "Sr", "O", "O", "O", "O", "O", "O", "O", "O", "O", "V", "V", "V", "V", "V", "V", "V", "V", "V", "O", "O", "O", "O", "O", "O", "O", "O", "O", "O", "O", "O", "O", "O", "O", "O", "O", "O", "Sr", "Sr", "Sr", "Sr", "Sr", "Sr", "Sr", "Sr", "Sr", "O", "O", "O", "O", "O", "O", "O", "O", "O", "V", "V", "V", "V", "V", "V", "V", "V", "V", "O", "O", "O", "O", "O", "O", "O", "O", "O", "O", "O", "O", "O", "O", "O", "O", "O", "O", "Al", "Al", "Al", "Al", "Al", "Al", "Al", "Al", "Al", "Al", "Al", "Al", "Al", "Al", "Al", "Sc", "Sc", "Sc", "Sc", "Sc", "Al", "Al", "Al", "Al", "Al", "Al", "Al", "Al", "Al", "Al", "Al", "Al", "Al", "Al", "Al", "Sc", "Sc", "Sc", "Sc", "Sc", "Al", "Al", "Al", "Al", "Al", "Al", "Al", "Al", "Al", "Al", "Al", "Al", "Al", "Al", "Al", "Sc", "Sc", "Sc", "Sc", "Sc", "Al", "Al", "Al", "Al", "Al", "Al", "Al", "Al", "Al", "Al", "Al", "Al", "Al", "Al", "Al", "Sc", "Sc", "Sc", "Sc", "Sc"], "positions_angstrom": [[-11.438, 15.329, 14.99], [-11.398, 19.11, 14.997], [-7.639, 11.312, 14.895], [-7.62, 15.289, 15.002], [-3.781, 7.66, 14.882], [-3.703, 11.387, 14.926], [0.016, 0.026, 14.997], [-0.148, 3.807, 14.908], [-0.085, 7.731, 14.937], [-9.392, 13.279, 15.382], [-9.532, 17.213, 15.028], [-5.614, 9.536, 15.331], [-5.723, 13.144, 15.365], [-1.937, 5.805, 15.37], [-1.876, 9.581, 14.995], [-13.336, 17.19, 15.02], [-13.438, 21.162, 15.386], [1.653, 5.729, 15.406], [-9.51, 13.341, 13.12], [-9.517, 17.191, 13.206], [-5.707, 9.543, 13.059], [-5.733, 13.311, 13.111], [-1.918, 5.734, 13.055], [-1.894, 9.561, 13.14], [-13.356, 17.213, 13.205], [-13.385, 21.036, 13.122], [1.849, 5.72, 13.108], [-7.582, 17.184, 13.225], [-11.438, 17.191, 13.142], [-7.626, 9.497, 13.2], [-7.617, 13.324, 13.208], [-3.795, 5.745, 13.128], [-3.817, 9.555, 13.121], [-11.489, 21.04, 13.217], [-0.047, 1.911, 13.247], [-0.038, 5.72, 13.17], [-9.507, 15.238, 13.221], [-9.536, 19.105, 13.139], [-5.726, 11.423, 13.165], [-5.726, 15.23, 13.24], [-1.902, 7.627, 13.131], [-5.699, 7.658, 13.124], [-13.36, 19.146, 13.226], [1.866, 3.838, 13.212], [-1.965, 3.82, 13.204], [-11.463, 15.294, 11.212], [-11.434, 19.082, 11.212], [-7.645, 11.446, 11.159], [-7.648, 15.287, 11.194], [-3.815, 7.641, 11.158], [-3.804, 11.444, 11.162], [0.015, -0.012, 11.193], [-0.008, 3.806, 11.158], [-0.016, 7.649, 11.162], [-9.528, 13.341, 11.274], [-9.512, 17.162, 11.252], [-5.74, 9.553, 11.231], [-5.725, 13.358, 11.258], [-1.903, 5.711, 11.232], [-1.901, 9.548, 11.218], [-13.381, 17.215, 11.252], [1.883, 1.928, 11.275], [1.9, 5.728, 11.26], [-9.545, 13.362, 9.314], [-9.545, 17.18, 9.314], [-5.727, 9.545, 9.314], [-5.727, 13.362, 9.314], [-1.909, 5.727, 9.314], [-1.909, 9.545, 9.314], [-13.362, 17.18, 9.314], [1.909, 1.909, 9.314], [1.909, 5.727, 9.314], [-7.636, 17.18, 9.314], [-11.454, 17.18, 9.314], [-7.636, 9.545, 9.314], [-7.636, 13.362, 9.314], [-3.818, 5.727, 9.314], [-3.818, 9.545, 9.314], [-11.454, 20.998, 9.314], [-0.0, 1.909, 9.314], [-0.0, 5.727, 9.314], [-9.545, 15.271, 9.314], [-9.545, 19.089, 9.314], [-5.727, 11.454, 9.314], [-5.727, 15.271, 9.314], [-1.909, 7.636, 9.314], [-5.727, 7.636, 9.314], [-13.362, 19.089, 9.314], [1.909, 3.818, 9.314], [-1.909, 3.818, 9.314], [-11.451, 15.271, 7.322], [-11.451, 19.089, 7.322], [-7.633, 11.453, 7.322], [-7.633, 15.271, 7.322], [-3.815, 7.635, 7.322], [-3.815, 11.453, 7.322], [-15.269, 19.089, 7.322], [0.003, 3.817, 7.322], [0.003, 7.635, 7.322], [-9.543, 13.36, 7.396], [-9.543, 17.177, 7.396], [-5.725, 9.542, 7.396], [-5.725, 13.36, 7.396], [-1.907, 5.724, 7.396], [-1.907, 9.542, 7.396], [-13.361, 17.177, 7.396], [-13.361, 20.995, 7.396], [1.91, 5.724, 7.396], [-9.542, 13.366, 5.61], [-9.542, 17.184, 5.61], [-5.725, 9.548, 5.61], [-5.725, 13.366, 5.61], [-1.907, 5.73, 5.61], [-1.907, 9.548, 5.61], [-13.36, 17.184, 5.61], [1.911, 1.912, 5.61], [1.911, 5.73, 5.61], [-7.63, 17.183, 5.5], [-11.448, 17.183, 5.5], [-7.63, 9.548, 5.5], [-7.63, 13.365, 5.5], [-3.812, 5.73, 5.5], [-3.812, 9.548, 5.5], [-11.448, 21.001, 5.5], [0.006, 1.912, 5.5], [0.006, 5.73, 5.5], [-9.533, 15.264, 5.5], [-9.533, 19.082, 5.5], [-5.715, 11.446, 5.5], [-5.715, 15.264, 5.5], [-1.897, 7.629, 5.5], [-5.715, 7.629, 5.5], [-13.351, 19.082, 5.5], [1.92, 3.811, 5.5], [-1.897, 3.811, 5.5], [1.07, 12.528, 18.106], [3.159, 7.424, 18.258], [-11.036, 20.962, 18.222], [-5.747, 19.452, 18.239], [-3.955, 14.606, 18.271], [-0.108, 7.938, 18.235], [5.558, 6.249, 17.162], [-8.411, 20.228, 18.224], [-3.08, 18.854, 18.286], [-1.686, 13.353, 17.152], [1.87, 9.698, 17.193], [3.609, 4.608, 18.275], [-6.499, 22.134, 18.239], [-5.214, 16.97, 17.16], [-3.458, 11.508, 18.228], [-0.816, 10.64, 18.3], [5.054, 9.399, 17.324], [-9.114, 22.874, 18.44], [-7.682, 17.605, 18.424], [-2.038, 16.553, 17.276], [-1.902, 11.856, 20.623], [3.495, 10.256, 20.542], [4.983, 4.988, 20.682], [-8.766, 18.704, 20.697], [-3.409, 17.102, 20.427], [0.803, 11.048, 20.586], [2.332, 5.731, 20.459], [-7.596, 23.28, 20.687], [-6.056, 17.91, 20.662], [-4.574, 12.594, 20.478], [-1.112, 9.123, 20.629], [4.251, 7.669, 20.643], [-9.512, 21.357, 20.7], [-4.176, 19.817, 20.67], [-2.64, 14.515, 20.621], [0.046, 13.727, 20.676], [1.545, 8.383, 20.646], [3.095, 3.052, 20.689], [-6.84, 20.594, 20.711], [-5.354, 15.238, 20.735], [0.412, 9.53, 23.058], [5.757, 8.002, 23.058], [-7.987, 21.746, 23.058], [-6.46, 16.402, 23.058], [-1.115, 14.874, 23.058], [-2.261, 10.293, 23.058], [3.084, 8.766, 23.058], [-10.66, 22.51, 23.058], [-5.315, 20.983, 23.058], [-3.788, 15.638, 23.058], [-0.352, 12.202, 23.058], [1.175, 6.857, 23.058], [-8.751, 24.419, 23.058], [-7.224, 19.074, 23.058], [-1.879, 17.547, 23.058], [2.321, 11.438, 23.058], [3.848, 6.093, 23.058], [-9.896, 19.838, 23.058], [-4.551, 18.31, 23.058], [-3.024, 12.966, 23.058], [1.175, 12.584, 25.414], [2.702, 7.239, 25.414], [-11.042, 20.983, 25.414], [-5.697, 19.456, 25.414], [-4.17, 14.111, 25.414], [0.03, 8.002, 25.414], [5.375, 6.475, 25.414], [-8.369, 20.219, 25.414], [-3.024, 18.692, 25.414], [-1.497, 13.347, 25.414], [1.939, 9.911, 25.414], [3.466, 4.566, 25.414], [-6.46, 22.128, 25.414], [-4.933, 16.783, 25.414], [-3.406, 11.438, 25.414], [-0.734, 10.675, 25.414], [4.612, 9.148, 25.414], [-9.133, 22.892, 25.414], [-7.606, 17.547, 25.414], [-2.261, 16.02, 25.414]]}, "structure_relaxed_by_DFT": {"cell_angstrom": [[3.818, 3.818, 0.0], [-15.271, 19.089, 0.0], [0.0, 0.0, 30.914]], "elements": ["Sr", "Sr", "Sr", "Sr", "Sr", "Sr", "Sr", "Sr", "Sr", "O", "O", "O", "O", "O", "O", "O", "O", "O", "V", "V", "V", "V", "V", "V", "V", "V", "V", "O", "O", "O", "O", "O", "O", "O", "O", "O", "O", "O", "O", "O", "O", "O", "O", "O", "O", "Sr", "Sr", "Sr", "Sr", "Sr", "Sr", "Sr", "Sr", "Sr", "O", "O", "O", "O", "O", "O", "O", "O", "O", "V", "V", "V", "V", "V", "V", "V", "V", "V", "O", "O", "O", "O", "O", "O", "O", "O", "O", "O", "O", "O", "O", "O", "O", "O", "O", "O", "Sr", "Sr", "Sr", "Sr", "Sr", "Sr", "Sr", "Sr", "Sr", "O", "O", "O", "O", "O", "O", "O", "O", "O", "V", "V", "V", "V", "V", "V", "V", "V", "V", "O", "O", "O", "O", "O", "O", "O", "O", "O", "O", "O", "O", "O", "O", "O", "O", "O", "O", "Al", "Al", "Al", "Al", "Al", "Al", "Al", "Al", "Al", "Al", "Al", "Al", "Al", "Al", "Al", "Sc", "Sc", "Sc", "Sc", "Sc", "Al", "Al", "Al", "Al", "Al", "Al", "Al", "Al", "Al", "Al", "Al", "Al", "Al", "Al", "Al", "Sc", "Sc", "Sc", "Sc", "Sc", "Al", "Al", "Al", "Al", "Al", "Al", "Al", "Al", "Al", "Al", "Al", "Al", "Al", "Al", "Al", "Sc", "Sc", "Sc", "Sc", "Sc", "Al", "Al", "Al", "Al", "Al", "Al", "Al", "Al", "Al", "Al", "Al", "Al", "Al", "Al", "Al", "Sc", "Sc", "Sc", "Sc", "Sc"], "positions_angstrom": [[-11.452, 15.308, 14.974], [-11.419, 19.093, 14.984], [-7.651, 11.329, 14.855], [-7.629, 15.305, 14.961], [-3.809, 7.645, 14.871], [-3.728, 11.39, 14.876], [0.03, 0.01, 14.958], [-0.132, 3.802, 14.871], [-0.078, 7.724, 14.894], [-9.423, 13.295, 15.308], [-9.557, 17.21, 14.985], [-5.657, 9.507, 15.234], [-5.715, 13.166, 15.292], [-1.956, 5.788, 15.279], [-1.897, 9.569, 14.956], [-13.339, 17.166, 14.984], [-13.422, 21.124, 15.305], [1.669, 5.747, 15.321], [-9.521, 13.348, 13.11], [-9.536, 17.19, 13.179], [-5.716, 9.534, 13.059], [-5.738, 13.312, 13.112], [-1.924, 5.733, 13.059], [-1.906, 9.549, 13.125], [-13.357, 17.192, 13.18], [-13.38, 21.025, 13.117], [1.85, 5.718, 13.118], [-7.597, 17.184, 13.194], [-11.448, 17.18, 13.111], [-7.635, 9.5, 13.164], [-7.624, 13.324, 13.182], [-3.811, 5.738, 13.102], [-3.824, 9.545, 13.098], [-11.486, 21.034, 13.186], [-0.044, 1.904, 13.22], [-0.039, 5.719, 13.147], [-9.512, 15.241, 13.187], [-9.548, 19.097, 13.109], [-5.733, 11.422, 13.141], [-5.734, 15.235, 13.206], [-1.913, 7.627, 13.109], [-5.713, 7.644, 13.092], [-13.361, 19.13, 13.196], [1.864, 3.834, 13.188], [-1.961, 3.819, 13.173], [-11.463, 15.286, 11.205], [-11.441, 19.083, 11.206], [-7.646, 11.446, 11.163], [-7.645, 15.283, 11.193], [-3.818, 7.637, 11.159], [-3.811, 11.446, 11.161], [0.009, -0.008, 11.195], [-0.008, 3.806, 11.166], [-0.01, 7.641, 11.162], [-9.532, 13.343, 11.257], [-9.518, 17.161, 11.234], [-5.743, 9.552, 11.222], [-5.73, 13.357, 11.243], [-1.904, 5.71, 11.226], [-1.907, 9.542, 11.204], [-13.382, 17.208, 11.234], [1.884, 1.924, 11.261], [1.901, 5.725, 11.247], [-9.545, 13.362, 9.314], [-9.545, 17.18, 9.314], [-5.727, 9.545, 9.314], [-5.727, 13.362, 9.314], [-1.909, 5.727, 9.314], [-1.909, 9.545, 9.314], [-13.362, 17.18, 9.314], [1.909, 1.909, 9.314], [1.909, 5.727, 9.314], [-7.636, 17.18, 9.314], [-11.454, 17.18, 9.314], [-7.636, 9.545, 9.314], [-7.636, 13.362, 9.314], [-3.818, 5.727, 9.314], [-3.818, 9.545, 9.314], [-11.454, 20.998, 9.314], [0.0, 1.909, 9.314], [0.0, 5.727, 9.314], [-9.545, 15.271, 9.314], [-9.545, 19.089, 9.314], [-5.727, 11.454, 9.314], [-5.727, 15.271, 9.314], [-1.909, 7.636, 9.314], [-5.727, 7.636, 9.314], [-13.362, 19.089, 9.314], [1.909, 3.818, 9.314], [-1.909, 3.818, 9.314], [-11.451, 15.271, 7.322], [-11.451, 19.089, 7.322], [-7.633, 11.453, 7.322], [-7.633, 15.271, 7.322], [-3.815, 7.635, 7.322], [-3.815, 11.453, 7.322], [-15.269, 19.089, 7.322], [0.003, 3.817, 7.322], [0.003, 7.635, 7.322], [-9.543, 13.36, 7.396], [-9.543, 17.177, 7.396], [-5.725, 9.542, 7.396], [-5.725, 13.36, 7.396], [-1.907, 5.724, 7.396], [-1.907, 9.542, 7.396], [-13.361, 17.177, 7.396], [-13.361, 20.995, 7.396], [1.91, 5.724, 7.396], [-9.542, 13.366, 5.61], [-9.542, 17.184, 5.61], [-5.725, 9.548, 5.61], [-5.725, 13.366, 5.61], [-1.907, 5.73, 5.61], [-1.907, 9.548, 5.61], [-13.36, 17.184, 5.61], [1.911, 1.912, 5.61], [1.911, 5.73, 5.61], [-7.63, 17.183, 5.5], [-11.448, 17.183, 5.5], [-7.63, 9.548, 5.5], [-7.63, 13.365, 5.5], [-3.812, 5.73, 5.5], [-3.812, 9.548, 5.5], [-11.448, 21.001, 5.5], [0.006, 1.912, 5.5], [0.006, 5.73, 5.5], [-9.533, 15.264, 5.5], [-9.533, 19.082, 5.5], [-5.715, 11.446, 5.5], [-5.715, 15.264, 5.5], [-1.897, 7.629, 5.5], [-5.715, 7.629, 5.5], [-13.351, 19.082, 5.5], [1.92, 3.811, 5.5], [-1.897, 3.811, 5.5], [1.091, 12.565, 18.053], [3.204, 7.395, 18.213], [-11.007, 20.964, 18.195], [-5.734, 19.5, 18.19], [-3.988, 14.635, 18.228], [-0.122, 7.946, 18.197], [5.584, 6.221, 17.096], [-8.402, 20.252, 18.172], [-3.092, 18.854, 18.274], [-1.734, 13.386, 17.059], [1.894, 9.716, 17.104], [3.616, 4.584, 18.233], [-6.459, 22.14, 18.184], [-5.222, 17.014, 17.093], [-3.473, 11.468, 18.175], [-0.792, 10.679, 18.306], [5.069, 9.404, 17.252], [-9.096, 22.895, 18.456], [-7.64, 17.622, 18.453], [-2.046, 16.556, 17.216], [-1.896, 11.867, 20.61], [3.517, 10.284, 20.566], [4.99, 4.995, 20.666], [-8.763, 18.718, 20.694], [-3.395, 17.124, 20.486], [0.838, 11.071, 20.567], [2.365, 5.74, 20.42], [-7.568, 23.29, 20.671], [-6.026, 17.927, 20.658], [-4.543, 12.598, 20.441], [-1.09, 9.137, 20.622], [4.274, 7.686, 20.626], [-9.497, 21.362, 20.699], [-4.161, 19.822, 20.66], [-2.622, 14.526, 20.575], [0.067, 13.728, 20.669], [1.572, 8.395, 20.62], [3.118, 3.05, 20.683], [-6.826, 20.596, 20.686], [-5.338, 15.24, 20.718], [0.426, 9.532, 23.052], [5.771, 8.005, 23.052], [-7.973, 21.749, 23.052], [-6.446, 16.404, 23.052], [-1.101, 14.877, 23.052], [-2.246, 10.296, 23.052], [3.099, 8.768, 23.052], [-10.646, 22.513, 23.052], [-5.3, 20.985, 23.052], [-3.773, 15.64, 23.052], [-0.337, 12.204, 23.052], [1.19, 6.86, 23.052], [-8.736, 24.422, 23.052], [-7.209, 19.076, 23.052], [-1.864, 17.549, 23.052], [2.335, 11.441, 23.052], [3.862, 6.096, 23.052], [-9.882, 19.84, 23.052], [-4.537, 18.313, 23.052], [-3.01, 12.968, 23.052], [1.19, 12.586, 25.408], [2.717, 7.241, 25.408], [-11.027, 20.985, 25.408], [-5.682, 19.458, 25.408], [-4.155, 14.113, 25.408], [0.044, 8.005, 25.408], [5.389, 6.478, 25.408], [-8.355, 20.222, 25.408], [-3.01, 18.695, 25.408], [-1.483, 13.35, 25.408], [1.953, 9.914, 25.408], [3.48, 4.569, 25.408], [-6.446, 22.131, 25.408], [-4.919, 16.786, 25.408], [-3.392, 11.441, 25.408], [-0.719, 10.677, 25.408], [4.626, 9.15, 25.408], [-9.118, 22.894, 25.408], [-7.591, 17.549, 25.408], [-2.246, 16.022, 25.408]]}, "notes_on_the_results": {"known_limit": "The work to part is the strained film's, while the metal's surface energy is the unstrained one. The contact angle, the cap on the work of adhesion and any interface energy therefore mix the two, and may be biased where the strain changes the film's area by over 5%, as it does in this cell. The size of that bias wasn't calculated. There is no Hubbard U, and no spin unless the metal is a magnet, so the oxide's metal ions at the cut face may be poorly described. ", "warnings": ["The first layer has been pulled out of shape. For 4 of its 15 Al, the nearest atom of the film's other layers is 3.77 to 3.82 Å away, against 2.83 Å as it was laid. Parting the film just behind that layer wasn't calculated.", "The ceramic's top, from which the height is taken, is at its highest O, and 0.27 Å above the bare face's. Of the atoms in its outer 1 Å, 6 of 9 O have risen by 0.18 to 0.27 Å and 1 of 9 Sr has risen by 0.10 Å. The rest have kept their heights within 0.1 Å.", "By PET-MAD's energies of known phases, these two would react, by 0.39 eV an atom. This is their contact before any new phase has grown."]}, "run_times": ["search of a film's placings with PET-MAD (215 atoms): 189 s on 16 vCPUs (AMD EPYC).", "r²SCAN+rVV10 relaxation of a slab, 5 runs (80 to 215 atoms): 74 to 1,974 s each on 16 vCPUs (AMD EPYC, Intel Xeon)."]}